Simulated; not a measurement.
{"reaction": "AlMeCl2 + H2O → AlMeCl(OH) + HCl", "what": "Exchange of Cl in dichloro(methyl)aluminium with H2O, in the gas", "ligands": {"Me": "methyl", "OH": "hydroxo"}, "about": "Each species is calculated as one uncharged molecule in vacuum, in its lowest form found, whatever its form in a real solid, liquid or vapour. Molecules are chosen to fill series, and some have never been made.", "series": ["Exchange of Cl in AlMeCl2 with a co-reactant, in the gas"], "method": {"program": "The DFT code, in Gaussian basis sets, with all electrons and scalar relativity (X2C).", "structures": "Shapes, conformers and spins were searched with the learned potential OrbMol-v2. The lowest few of each spin were then relaxed in PBE0-D3(BJ), which also gave the harmonic vibrations. That used x2c-TZVPPall on C and H, and the energies' basis on other atoms.", "energies": "Single points on those structures, each with a search for lower electronic states, in x2c-TZVPPall (quadruple zeta from K on) with added diffuse functions, and with no counterpoise correction. Open shells are unrestricted, and so is a singlet where that lowers it. Each species has the spin that is lowest in ωB97M-V, which is the main method. ωB97M(2) is a double hybrid.", "CCSD(T)": "On restricted Hartree–Fock orbitals, in x2c-TZVPPall, plus MP2's change on going to x2c-QZVPPall with added diffuse functions. Hf to Hg instead have cc-pwCVTZ-PP and cc-pwCVQZ-PP, with core potentials. The valence is correlated, with any shells just under it, and the rest is frozen. It isn't extrapolated to a complete basis.", "thermal_terms": "An ideal gas at 1 bar, of rigid rotors with PBE0-D3(BJ)'s unscaled harmonic vibrations. The entropy of modes under about 100 cm⁻¹ is damped by Grimme's formula. Only one conformer counts, so entropies and free energies of floppy molecules are rough. All the methods share these terms, and the spin–orbit shift.", "charges_and_bond_orders": "Intrinsic charges and spin populations come from the DFT code's own form of intrinsic atomic orbitals, and bond orders are Wiberg–Mayer indices in similar orbitals.", "spin_orbit_coupling": "Only degenerate radicals' first-order lowering is counted, from their PBE0 orbitals, or for a free atom from the DFT code's built-in PBE atom."}, "check_against_measurements": "This reaction counts as unchecked, as the check had too few cases like it. On 30 measured exchange enthalpies (nearly all the mean, per ligand, of replacing all of a centre's halides, methyls or hydrides with HF or water), ωB97M-V is off by a mean of 5 kJ/mol (11%), and passes the marks that were set beforehand.", "check_of_the_search": "Of 139 random reactions that were searched again, with 2.5 times the effort and other random starts, 0 of 263 species and 2 of 32 saddles came out over 4 kJ/mol lower. The largest fall in a barrier was 41 kJ/mol (13%). The reaction enthalpies moved by a mean of 0.1 kJ/mol (0.04%). That leaves out 1 whose repeat hadn't ended.", "products_less_reactants": {"enthalpy_at_298_K_kJ_per_mol": {"ωB97M-V": 17.9, "PBE0-D3(BJ)": 23.0, "r²SCAN-D4": 18.0, "ωB97M(2)": 17.3, "CCSD(T)": 16.9}, "agreement": "The 5 values agree on its sign. They span 6 kJ/mol, or 34% of ωB97M-V's.", "its_parts_kJ_per_mol": {"ωB97M-V electronic energy": 25.1, "spin–orbit shift": 0.0, "PBE0-D3(BJ) zero-point energy": -6.2, "heating to 298 K": -0.9}, "PBE0-D3(BJ)_entropy_at_298_K_J_per_mol_K": -10, "ωB97M-V_Gibbs_energy_at_1_bar_kJ_per_mol": {"298 K": 21, "500 K": 22, "700 K": 23}, "D3(BJ)_dispersion's_part_of_PBE0's_value_kJ_per_mol": 1.6}, "barrier": {"path": "One step, in the reactant's spin, in which one molecule of the co-reactant binds to the centre, and passes a hydrogen to the leaving ligand's donor atom. No other mechanism was searched, and one may be faster. Any complex of the two reactants isn't calculated here. Where a Lewis acid meets a base such as NH3 or H2O, the barrier from their complex can be higher by 100 kJ/mol or more.", "search": "It's the lowest found in 16 tries with the learned potential OrbMol-v2, refined in ωB97M-V. It was followed downhill to both sides in ωB97M-V too.", "check_against_measurements": "This kind of step is unchecked, as the check had no such case. A check on 9 measured activation energies (of β-hydride elimination from alkyls of B, Al and Ga, and of the decay of SiH4, Si2H6 and GeH4) missed its marks, as only 5 gave a saddle in PBE0. With ωB97M-V added for such saddles, 9 of the same cases give one, and ωB97M-V is off by a mean of 10 kJ/mol (6.3%), and most on Si2H6, whose saddle lies under its products. Its changes between like molecules are 83% off, and too few are clear for a verdict.", "notes": ["PBE0-D3(BJ) gave no saddle here that could be followed down to both sides, so for this barrier the structures and vibrations of the saddle and the reactants are ωB97M-V's.", "The saddle lies below the separate reactants, which first bind to each other.", "In enthalpy the saddle lies below the separate products, so parting those takes more than this barrier."], "from_the_separate_reactants_to_the_saddle_without_tunnelling": {"enthalpy_at_298_K_kJ_per_mol": {"ωB97M-V": -11.2, "PBE0-D3(BJ)": -14.6, "r²SCAN-D4": -22.0, "ωB97M(2)": -8.4, "CCSD(T)": -8.1}, "agreement": "The 5 values agree on its sign. They span 14 kJ/mol, or 124% of ωB97M-V's.", "its_parts_kJ_per_mol": {"ωB97M-V electronic energy": -2.7, "spin–orbit shift": 0.0, "ωB97M-V zero-point energy": -3.1, "heating to 298 K": -5.4}, "ωB97M-V_entropy_at_298_K_J_per_mol_K": -151, "ωB97M-V_Gibbs_energy_at_1_bar_kJ_per_mol": {"298 K": 34, "500 K": 65, "700 K": 95}, "D3(BJ)_dispersion's_part_of_PBE0's_value_kJ_per_mol": -6.6}, "saddle_in_ωB97M-V_with_PBE0's_charges_and_orders": {"imaginary_wavenumber_cm⁻¹": 269, "breaking": [{"bond": "O–H", "length_Å": 1.578, "order": 0.18}, {"bond": "Al–Cl", "length_Å": 2.543, "order": 0.33}], "forming": [{"bond": "Cl–H", "length_Å": 1.37, "order": 0.71}, {"bond": "Al–O", "length_Å": 1.764, "order": 0.6}], "moving_hydrogen's_intrinsic_charge_e": 0.28, "centre's_intrinsic_charge_e": 1.17, "atoms_Å": "Al 0.000 0.000 0.000; C -0.631 0.463 1.759; H -1.043 -0.405 2.274; H -1.414 1.222 1.706; H 0.175 0.870 2.370; Cl 1.046 1.372 -1.217; Cl 1.545 -1.989 0.352; O -0.796 -1.272 -0.928; H 0.444 -2.124 -0.452; H -0.949 -1.184 -1.869"}}, "rates": {"method": "Transition-state theory for this one path, with no tunnelling or recrossing, for a free precursor molecule in 100 Pa of the co-reactant. It's capped where the step or its reverse would outrun the collisions of hard spheres 5 Å across. Where the two bind by over about 90 kJ/mol, most of the precursor can be held as their complex, and reacts more slowly than this. It's the forward rate alone, in the high-pressure limit, so a small molecule at a reactor's pressure can be far slower, and a surface far faster. The rates aren't checked against measurements, and an error of 10 kJ/mol changes one 8-fold at 300 °C. The methods share their entropies, whose error can be tenfold too, and isn't in the spread.", "200 °C": {"log10_of_the_rate_per_s": {"ωB97M-V": 3.3, "PBE0-D3(BJ)": 3.7, "r²SCAN-D4": 4.4, "ωB97M(2)": 3.0, "CCSD(T)": 3.0}, "spread_across_methods_in_powers_of_ten": 1.4, "in_ωB97M-V": {"set_by": "the saddle", "ΔH_kJ_per_mol": -11, "log10_of_the_prefactor_of_exp(−ΔH/RT)_per_s": 2.1}}, "300 °C": {"log10_of_the_rate_per_s": {"ωB97M-V": 3.2, "PBE0-D3(BJ)": 3.5, "r²SCAN-D4": 4.2, "ωB97M(2)": 2.9, "CCSD(T)": 2.9}, "spread_across_methods_in_powers_of_ten": 1.3, "in_ωB97M-V": {"set_by": "the saddle", "ΔH_kJ_per_mol": -10, "log10_of_the_prefactor_of_exp(−ΔH/RT)_per_s": 2.3}}, "400 °C": {"log10_of_the_rate_per_s": {"ωB97M-V": 3.1, "PBE0-D3(BJ)": 3.4, "r²SCAN-D4": 3.9, "ωB97M(2)": 2.9, "CCSD(T)": 2.9}, "spread_across_methods_in_powers_of_ten": 1.1, "in_ωB97M-V": {"set_by": "the saddle", "ΔH_kJ_per_mol": -9, "log10_of_the_prefactor_of_exp(−ΔH/RT)_per_s": 2.4}}}, "species": [{"species": "AlMeCl2", "name": "dichloro(methyl)aluminium", "formula": "CH3AlCl2", "spin": "singlet", "starts_relaxed": {"by the learned potential": 24, "by DFT, until clearly higher": 3}, "in_PBE0-D3(BJ)": {"bonds_to_the_centre": [{"ligand": "Me", "count": 1, "distances_Å": {"Al–C": 1.927}, "bond_order": 0.84, "relaxed_force_constant_N_per_m": 249, "ligand's_intrinsic_charge_e": -0.35}, {"ligand": "Cl", "count": 2, "distances_Å": {"Al–Cl": 2.09}, "bond_order": 0.95, "relaxed_force_constant_N_per_m": 259, "ligand's_intrinsic_charge_e": -0.37}], "angles_degrees": {"C–Al–Cl": [121, 122], "Cl–Al–Cl": [116]}, "centre's_charge_e": {"intrinsic": 1.09, "Bader": 2.35}, "dipole_moment_D": 2.06, "highest_filled_level_eV": -8.89, "orbital_gap_eV": 7.95, "zero_point_energy_kJ_per_mol": 101.7, "entropy_at_298_K_J_per_mol_K": 343, "strongest_harmonic_infrared_bands_[cm⁻¹,km/mol]": [[421, 20], [569, 106], [664, 36], [701, 89], [720, 125]], "atoms_Å": "Al 0.000 0.000 0.000; C -1.059 0.596 1.495; H -0.999 -0.094 2.337; H -2.108 0.681 1.201; H -0.736 1.586 1.824; Cl 0.456 1.287 -1.582; Cl 0.739 -1.949 -0.143"}}, {"species": "H2O", "name": "water", "formula": "H2O", "smiles": "O", "spin": "singlet"}, {"species": "AlMeCl(OH)", "name": "chloro(hydroxo)(methyl)aluminium", "formula": "CH4AlClO", "spin": "singlet", "starts_relaxed": {"by the learned potential": 24, "by DFT, until clearly higher": 3}, "in_PBE0-D3(BJ)": {"bonds_to_the_centre": [{"ligand": "Me", "count": 1, "distances_Å": {"Al–C": 1.928}, "bond_order": 0.84, "relaxed_force_constant_N_per_m": 250, "ligand's_intrinsic_charge_e": -0.36}, {"ligand": "Cl", "count": 1, "distances_Å": {"Al–Cl": 2.104}, "bond_order": 0.93, "relaxed_force_constant_N_per_m": 245, "ligand's_intrinsic_charge_e": -0.39}, {"ligand": "OH", "count": 1, "distances_Å": {"Al–O": 1.689}, "bond_order": 0.82, "relaxed_force_constant_N_per_m": 412, "ligand's_intrinsic_charge_e": -0.5}], "angles_degrees": {"C–Al–Cl": [121], "C–Al–O": [121], "Cl–Al–O": [118]}, "centre's_charge_e": {"intrinsic": 1.25, "Bader": 2.39}, "dipole_moment_D": 0.75, "highest_filled_level_eV": -8.74, "orbital_gap_eV": 7.96, "zero_point_energy_kJ_per_mol": 134.2, "entropy_at_298_K_J_per_mol_K": 335, "strongest_harmonic_infrared_bands_[cm⁻¹,km/mol]": [[387, 119], [629, 108], [726, 222], [886, 114], [3975, 83]], "atoms_Å": "Al 0.000 0.000 0.000; C -1.240 -1.457 -0.239; H -2.267 -1.130 -0.059; H -1.181 -1.870 -1.247; H -1.034 -2.260 0.474; Cl 0.107 1.056 1.817; O 1.038 0.465 -1.249; H 1.664 1.180 -1.175"}}, {"species": "HCl", "name": "hydrogen chloride", "formula": "HCl", "smiles": "Cl", "spin": "singlet"}], "run_times": ["search over shapes, conformers and spins, with the learned potential OrbMol-v2, 4 runs (2 to 8 atoms): 9 to 37 s each on 4 vCPUs (AMD EPYC).", "PBE0-D3(BJ) relaxations and vibrations, in the DFT code, 4 runs (2 to 8 atoms): 4 to 74 s each on 4 vCPUs (AMD EPYC).", "single points in four functionals, with PBE0's charges and bond orders, in the DFT code, 7 runs (2 to 10 atoms): 8 to 57 s each on 4 vCPUs (AMD EPYC).", "CCSD(T) in a triple-zeta basis, and MP2 in a quadruple-zeta one, in the DFT code, 3 runs (7 to 8 atoms): 10 to 20 s each on 8 vCPUs (AMD EPYC).", "CCSD(T) in a triple-zeta basis, and MP2 in a quadruple-zeta one, in the DFT code, 3 runs (2 to 3 atoms): 3 to 4 s each on 4 vCPUs (AMD EPYC).", "search for the saddle point, with the learned potential OrbMol-v2 (10 atoms): 73 s on 4 vCPUs (Intel Xeon).", "PBE0-D3(BJ) saddle search and vibrations, in the DFT code (10 atoms): 296 s on 4 vCPUs (AMD EPYC).", "ωB97M-V saddle search, relaxations and vibrations, in the DFT code (10 atoms): 360 s on 8 vCPUs (AMD EPYC).", "CCSD(T) in a triple-zeta basis, and MP2 in a quadruple-zeta one, in the DFT code (10 atoms): 26 s on 16 vCPUs (AMD EPYC)."]}